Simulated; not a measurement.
{"formula": "Ca2Pd7", "space_group": "R-3m", "property": "Bader charges", "method": {"name": "r²SCAN, with Bader's analysis of the density", "program": "our DFT code", "known_error": "In our tests on over 100 crystals, our DFT code's and VASP's mean charges of an element differed by 0.01 e in the median, and by about 0.3 e at most, in perchlorates, where our DFT code's match a calculation with all the electrons."}, "notes": ["Sites are numbered by element in the order of the structure's list, and are given only where an element's atoms differ by 0.05 e or more.", "A Bader charge is not an oxidation state: in a salt it's usually smaller, and in an alloy it also counts how the atoms share the space.", "Our own script averages the atoms' charges, and gives any maximum of the density on a bond between two like atoms of a non-metal or metalloid to those atoms.", "Electrons between the atoms, as in an electride, count as an atom's unless the density has a maximum there."], "caution": "The crystal's structure or ground state is in some doubt; see the notes after the results.", "structure": {"cell": {"a": 5.335, "c": 39.796}, "sites": [["Ca", "6c", 0, 0, 0.3522], ["Ca", "6c", 0, 0, 0.4499], ["Pd", "3a", 0, 0, 0], ["Pd", "6c", 0, 0, 0.111], ["Pd", "6c", 0, 0, 0.2227], ["Pd", "9d", 0.5, 0, 0.5], ["Pd", "18h", 0.1654, 0.8346, 0.7215]], "relaxed_in": "r²SCAN", "starting_structure": "a calculated one from the Alexandria database"}, "values": {"mean_charges_e": {"Ca": 1.43, "Pd": -0.41}, "charges_of_unlike_sites_e": {"Ca1": 1.39, "Ca2": 1.47, "Pd1": -0.6, "Pd2": -0.33, "Pd3": -0.35, "Pd4": -0.33, "Pd5": -0.46}, "mean_basin_volumes_Å3": {"Ca": 13.6, "Pd": 19.5}}, "ground_state": {"method": "r²SCAN", "program": "our DFT code", "energy_above_hull_meV_per_atom": 0, "magnetic_order": "ferromagnetic", "kind_of_order_is_decided_in_this_method": false}, "notes_on_the_results": {"notes": ["The remaining notes are on the crystal's structure and ground state.", "The magnetic order is undecided, since the lowest states are too close to rank with confidence. DFT often gives a metal weak moments that the real one lacks, so this one's may not be real."]}, "run_times": {"this_property": ["Our DFT code, r²SCAN single point with Bader charges (18 atoms, 338 k-points, spin-polarised): 91 s on 16 vCPUs (Intel Xeon)."]}}